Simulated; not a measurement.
{"reaction": "NH3 → NH2 + H", "what": "Loss of H from ammonia as a radical, in the gas", "about": "Each species is calculated as one uncharged molecule in vacuum, in its lowest form found, whatever its form in a real solid, liquid or vapour. Molecules are chosen to fill series, and some have never been made.", "series": ["Loss of H from MH3 as a radical, in the gas", "Loss of X from NH2X as a radical, in the gas", "Loss of X from NX3 as a radical, in the gas", "Loss of H from NH2Z as a radical, in the gas", "Loss of H from NHZ2 as a radical, in the gas", "Loss of H from NHₙF₃₋ₙ as a radical, in the gas", "Loss of H from NHₙI₃₋ₙ as a radical, in the gas", "Loss of H from NHₙCl₃₋ₙ as a radical, in the gas", "Loss of H from NHₙBr₃₋ₙ as a radical, in the gas"], "method": {"program": "The DFT code, in Gaussian basis sets, with all electrons and scalar relativity (X2C).", "structures": "Shapes, conformers and spins were searched with the learned potential OrbMol-v2. The lowest few of each spin were then relaxed in PBE0-D3(BJ), which also gave the harmonic vibrations. That used x2c-TZVPPall on C and H, and the energies' basis on other atoms.", "energies": "Single points on those structures, each with a search for lower electronic states, in x2c-TZVPPall (quadruple zeta from K on) with added diffuse functions, and with no counterpoise correction. Open shells are unrestricted, and so is a singlet where that lowers it. Each species has the spin that is lowest in ωB97M-V, which is the main method. ωB97M(2) is a double hybrid.", "CCSD(T)": "On restricted Hartree–Fock orbitals, in x2c-TZVPPall, plus MP2's change on going to x2c-QZVPPall with added diffuse functions. Hf to Hg instead have cc-pwCVTZ-PP and cc-pwCVQZ-PP, with core potentials. The valence is correlated, with any shells just under it, and the rest is frozen. It isn't extrapolated to a complete basis.", "thermal_terms": "An ideal gas at 1 bar, of rigid rotors with PBE0-D3(BJ)'s unscaled harmonic vibrations. The entropy of modes under about 100 cm⁻¹ is damped by Grimme's formula. Only one conformer counts, so entropies and free energies of floppy molecules are rough. All the methods share these terms, and the spin–orbit shift.", "charges_and_bond_orders": "Intrinsic charges and spin populations come from the DFT code's own form of intrinsic atomic orbitals, and bond orders are Wiberg–Mayer indices in similar orbitals.", "spin_orbit_coupling": "Only degenerate radicals' first-order lowering is counted, from their PBE0 orbitals, or for a free atom from the DFT code's built-in PBE atom."}, "check_against_measurements": "This reaction counts as unchecked, as the check had too few cases like it. On 36 measured main-group bond enthalpies (nearly all to H, halogens or alkyls, and none of them to Ga or In), ωB97M-V is off by a mean of 10 kJ/mol (3.1%), and passes the marks that were set beforehand.", "check_of_the_search": "Of 139 random reactions that were searched again, with 2.5 times the effort and other random starts, 0 of 263 species and 2 of 32 saddles came out over 4 kJ/mol lower. The largest fall in a barrier was 41 kJ/mol (13%). The reaction enthalpies moved by a mean of 0.1 kJ/mol (0.04%). That leaves out 1 whose repeat hadn't ended.", "products_less_reactants": {"enthalpy_at_298_K_kJ_per_mol": {"ωB97M-V": 448.1, "PBE0-D3(BJ)": 435.4, "r²SCAN-D4": 430.3, "ωB97M(2)": 450.0, "CCSD(T)": 445.8}, "agreement": "The 5 values agree on its sign. They span 20 kJ/mol, or 4% of ωB97M-V's.", "its_parts_kJ_per_mol": {"ωB97M-V electronic energy": 482.2, "spin–orbit shift": 0.0, "PBE0-D3(BJ) zero-point energy": -40.2, "heating to 298 K": 6.1}, "PBE0-D3(BJ)_entropy_at_298_K_J_per_mol_K": 117, "ωB97M-V_Gibbs_energy_at_1_bar_kJ_per_mol": {"298 K": 413, "500 K": 389, "700 K": 363}, "D3(BJ)_dispersion's_part_of_PBE0's_value_kJ_per_mol": 0.6}, "the_broken_bond_in_PBE0-D3(BJ)": {"ligand": "H", "distances_Å": {"N–H": 1.012}, "bond_order": 0.9, "relaxed_force_constant_N_per_m": 698, "ligand's_intrinsic_charge_e": 0.31, "ligand's_Bader_charge_e": 0.35, "electronic_energy_to_part_the_unrelaxed_fragments_kJ_per_mol": 470, "their_relaxation_afterwards_kJ_per_mol": {"the rest": -1, "the ligand": 0}}, "ceilings_on_the_rate": {"method": "A rough ceiling, as no path was searched: the equilibrium constant, times the rate at which the two products would rejoin if every collision of hard spheres 5 Å across did so, and at most kT/h. A barrier to rejoining, a change of spin or the need to line up makes the real rate lower, perhaps by powers of ten. It's the forward rate alone, in the high-pressure limit, so a small molecule at a reactor's pressure can be far slower, and a surface far faster. The rates aren't checked against measurements, and an error of 10 kJ/mol changes one 8-fold at 300 °C. The methods share their entropies, whose error can be tenfold too, and isn't in the spread.", "200 °C": {"log10_of_the_rate_per_s": {"ωB97M-V": -32.7, "PBE0-D3(BJ)": -31.3, "r²SCAN-D4": -30.7, "ωB97M(2)": -32.9, "CCSD(T)": -32.4}, "spread_across_methods_in_powers_of_ten": 2.2, "in_ωB97M-V": {"set_by": "the products' parting", "ΔH_kJ_per_mol": 451, "log10_of_the_prefactor_of_exp(−ΔH/RT)_per_s": 17.1}}, "300 °C": {"log10_of_the_rate_per_s": {"ωB97M-V": -24.0, "PBE0-D3(BJ)": -22.9, "r²SCAN-D4": -22.4, "ωB97M(2)": -24.2, "CCSD(T)": -23.8}, "spread_across_methods_in_powers_of_ten": 1.8, "in_ωB97M-V": {"set_by": "the products' parting", "ΔH_kJ_per_mol": 453, "log10_of_the_prefactor_of_exp(−ΔH/RT)_per_s": 17.2}}, "400 °C": {"log10_of_the_rate_per_s": {"ωB97M-V": -17.9, "PBE0-D3(BJ)": -16.9, "r²SCAN-D4": -16.5, "ωB97M(2)": -18.1, "CCSD(T)": -17.7}, "spread_across_methods_in_powers_of_ten": 1.5, "in_ωB97M-V": {"set_by": "the products' parting", "ΔH_kJ_per_mol": 454, "log10_of_the_prefactor_of_exp(−ΔH/RT)_per_s": 17.3}}}, "species": [{"species": "NH3", "name": "ammonia", "formula": "H3N", "spin": "singlet", "starts_relaxed": {"by the learned potential": 16, "by DFT, until clearly higher": 3}, "in_PBE0-D3(BJ)": {"bonds_to_the_centre": [{"ligand": "H", "count": 3, "distances_Å": {"N–H": 1.012}, "bond_order": 0.9, "relaxed_force_constant_N_per_m": 698, "ligand's_intrinsic_charge_e": 0.31}], "angles_degrees": {"H–N–H": [107]}, "centre's_charge_e": {"intrinsic": -0.93, "Bader": -1.07}, "dipole_moment_D": 1.52, "highest_filled_level_eV": -7.71, "orbital_gap_eV": 7.44, "zero_point_energy_kJ_per_mol": 90.6, "entropy_at_298_K_J_per_mol_K": 192, "strongest_harmonic_infrared_bands_[cm⁻¹,km/mol]": [[1034, 144], [1663, 34], [3508, 3], [3637, 11]], "atoms_Å": "N 0.000 0.000 0.000; H 0.789 -0.509 -0.377; H 0.273 0.974 0.047; H -0.126 -0.316 0.953"}}, {"species": "NH2", "name": "nitrogen dihydride", "formula": "H2N", "spin": "doublet", "⟨S²⟩_in_ωB97M-V": 0.753, "starts_relaxed": {"by the learned potential": 8, "by DFT, until clearly higher": 3}, "in_PBE0-D3(BJ)": {"bonds_to_the_centre": [{"ligand": "H", "count": 2, "distances_Å": {"N–H": 1.026}, "bond_order": 0.9, "relaxed_force_constant_N_per_m": 651, "ligand's_intrinsic_charge_e": 0.31}], "angles_degrees": {"H–N–H": [103]}, "centre's_charge_e": {"intrinsic": -0.61, "Bader": -0.68}, "centre's_intrinsic_spin_population": 1.05, "dipole_moment_D": 1.78, "highest_filled_level_eV": -8.77, "orbital_gap_eV": 5.95, "zero_point_energy_kJ_per_mol": 50.4, "entropy_at_298_K_J_per_mol_K": 195, "strongest_harmonic_infrared_bands_[cm⁻¹,km/mol]": [[1532, 30], [3400, 10]], "atoms_Å": "N 0.000 0.000 0.000; H -0.772 -0.416 -0.532; H -0.395 0.889 0.326"}}, {"species": "H", "name": "hydrogen atom", "formula": "H", "smiles": "[H]", "spin": "doublet", "⟨S²⟩_in_ωB97M-V": 0.75}], "run_times": ["search over shapes, conformers and spins, with the learned potential OrbMol-v2, 2 runs (3 to 4 atoms): 11 to 14 s each on 4 vCPUs (AMD EPYC).", "PBE0-D3(BJ) relaxations and vibrations, in the DFT code, 3 runs (1 to 4 atoms): 4 to 15 s each on 4 vCPUs (AMD EPYC, Intel Xeon).", "single points in four functionals, with PBE0's charges and bond orders, in the DFT code, 3 runs (1 to 4 atoms): 7 to 13 s each on 4 vCPUs (AMD EPYC, Intel Xeon).", "CCSD(T) in a triple-zeta basis, and MP2 in a quadruple-zeta one, in the DFT code, 3 runs (1 to 4 atoms): 2 to 4 s each on 4 vCPUs (AMD EPYC).", "PBE0-D3(BJ) single points of the two unrelaxed fragments, in the DFT code (3 atoms): 3 s on 4 vCPUs (AMD EPYC)."]}